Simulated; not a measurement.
{"formula": "Sr2YOsO6", "space_group": "P2_1/c", "property": "surface energy and band edges", "of": {"face": "(1 0 -1)", "termination": "O, with O at 0.19 Å and O at 0.92 Å beneath it as cut"}, "method": {"name": "r²SCAN on a slab, with HSE06 for the band edges that are marked so", "program": "dft", "known_error": "Magnets with a gap are untested, and on ten faces of other crystals ionisation energies were on average 0.8 eV too low in r²SCAN and 0.4 eV off in HSE06, and up to 1.7 and 1.1 too low."}, "notes": ["The slab was started in the crystal's magnetic order, and no other was tried at the face.", "The moments are sizes, for each element's outermost atoms, however deep those lie. Each is within a sphere whose radius is about 0.4 of its atom's shortest bond, so a change in that bond at the face changes the value by that alone.", "The cut breaks 12.6 Sr–O (2.54 to 2.79 Å), 4.2 Os–O (1.97 Å) and 4.2 Y–O (2.23 Å) bonds per nm², besides 4.2 Sr–O (3.28 Å) contacts, for the two new faces together.", "The slab's atoms weren't shaken in DFT, so any distortion that orders the orbitals at the face may have been missed. In our tests with a U on six faces whose ions have a choice of orbitals, shaking lowered two surface energies, by 12 and 23%.", "The slab is bare and stoichiometric. A learned potential (PET-OMat) chose its cut and starting positions, from which r²SCAN relaxed it, with its middle held. A reconstruction may have been missed.", "The values leave out spin–orbit coupling.", "The remaining notes are on the crystal's structure and ground state.", "The magnetic orders were compared without spin–orbit coupling, which is strong on Os, and can change which is lowest.", "r²SCAN can choose the wrong magnetic order, or give one to a crystal that really has none."], "caution": "The crystal's structure or ground state is in some doubt; see the notes after the results.", "structure": {"cell": {"a": 5.779, "b": 5.825, "c": 9.997, "beta": 125}, "sites": [["Sr", "4e", 0.2581, 0.0337, 0.7507], ["Y", "2a", 0, 0, 0], ["Os", "2d", 0.5, 0, 0.5], ["O", "4e", 0.1945, 0.0176, 0.2661], ["O", "4e", 0.2675, 0.6996, 0.0371], ["O", "4e", 0.3421, 0.2292, 0.0389]], "relaxed_in": "r²SCAN", "starting_structure": "a calculated one from the Materials Project", "slab": {"atoms": 60, "thickness_A": 17.3, "surface_cell": {"a": 5.82, "b": 8.19, "gamma": 90.0}}}, "values": {"surface_energy_J_per_m2": 1.45, "ionisation_energy_eV": 4.47, "electron_affinity_eV": 3.5, "ionisation_energy_hse06_eV": 5.32, "electron_affinity_hse06_eV": 3.14, "gap_at_face_eV": 0.97, "tensile_surface_stress_averaged_over_directions_N_per_m": 1.1, "outer_atoms_move_out_from_slab_middle_A": {"O": -0.35}, "moment_within_spheres_of_topmost_atoms_μB": {"Os": 1.15}, "their_moment_within_spheres_in_the_crystal_μB": {"Os": 1.37}}, "ground_state": {"method": "r²SCAN", "program": "dft", "energy_above_hull_meV_per_atom": 0, "magnetic_order": "antiferromagnetic"}, "notes_on_the_results": {"notes": ["The remaining notes are on the crystal's structure and ground state.", "Without a U, the gap in r²SCAN of a compound with moments on an open d shell can be several times too narrow."]}, "run_times": {"this_property": ["The learned potential PET-OMat, first guess at the structure, which DFT may not use (20 atoms): 12 s on 4 vCPUs (AMD EPYC).", "The learned potential PET-OMat, screening and relaxations of candidate slabs, 3 runs (at most 96 atoms): from 71 s (1 face) to 6.5 min (14 faces) on 16 vCPUs, summing to 9.5 min.", "r²SCAN single point, 13 runs (spin-polarised): from 10 s (20 atoms, 120 k-points) to 2.9 min (60 atoms, 20 k-points, cell with vacuum) on 16 vCPUs, summing to 14 min.", "r²SCAN relaxation in a fixed cell, 6 runs (spin-polarised, cell with vacuum): from 58 s (40 atoms, 12 k-points, 7 steps) to 3.7 min (60 atoms, 16 k-points, 6 steps) on 16 vCPUs, summing to 12 min.", "r²SCAN single point with band energies, 5 runs (spin-polarised): from 5 s (20 atoms, 30 k-points, bands at 1 k-point) to 6.8 min (60 atoms, 25 k-points, bands at 38 k-points, cell with vacuum) on 16 vCPUs, summing to 14 min.", "HSE06 single point with band energies (20 atoms, 30 k-points, bands at 4 k-points, spin-polarised): 68 s on 16 vCPUs (Intel Xeon).", "HSE06 single point, 3 runs (40 atoms, spin-polarised, cell with vacuum): from 3.5 min (9 k-points) to 4.9 min (6 k-points) on 16 vCPUs (Intel Xeon), summing to 13 min.", "Together these used 17 vCPU-hours.", "These runs were for 3 cuts of its faces together."]}}